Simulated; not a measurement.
{"formula": "Zr6InSn", "space_group": "P-6m2", "property": "relaxed structure and formation energy", "method": {"name": "r²SCAN", "program": "dft", "known_error": "On alloys and other crystals with few anions or none in our tests, it missed measured formation enthalpies by 0.05 eV per atom and volumes by 1.5% on average. Its competing phases and elements may have used one too. Put on one zero, their energies agreed within 0.13 meV per atom in nine of ten, but about one magnetic run in fifty ended in another state."}, "notes": ["A learned potential took the relaxation's first steps, and DFT finished it. No distortion of lower symmetry was looked for, except any that an order of spins or orbitals brings, so the crystal may be unstable against one.", "The values with spin–orbit coupling rest on a further run, with no atom moved. All the others leave it out.", "The hull is built from a list of measured and predicted phases of these elements, in the same method. Most of those were relaxed by a learned potential and then loosely by DFT, which in a few left the potential's cell as it was.", "In our tests the cohesive energies of 22 transition metals missed by 0.4 eV per atom on average, and a compound carries its elements' errors in proportion.", "The states at the Fermi level are averaged over about 0.1 eV.", "A label such as Zr1 counts that element's sites, in the structure's order.", "Our list of phases has no other structure of this formula, so none was compared.", "r²SCAN puts grey tin, the reference for Sn, about 0.1 eV per atom too far below white tin, the metal (against the real difference in Mehl et al., arXiv:2010.07168). So a metal's formation energy can be about 0.1 eV too high for each Sn atom, as our fit to measured intermetallics also finds, with a wide scatter. That changes its energy above the hull only where elemental Sn is a competing phase."], "values": {"formation_energy_eV_per_atom": -0.337, "energy_above_hull_meV_per_atom": 23, "cohesive_energy_eV_per_atom": 5.31, "band_gap_eV": 0.0, "states_at_fermi_level_per_eV_per_atom": 0.55, "unenhanced_sommerfeld_coefficient_mJ_per_K2_per_mol_of_atoms": 1.29, "density_g_per_cm3": 7.24, "volume_Å3_per_atom": 22.37, "magnetic_order": "none", "formation_energy_with_spin_orbit_eV_per_atom": -0.339, "band_gap_with_spin_orbit_eV": 0.0, "states_at_fermi_level_with_spin_orbit_per_eV_per_atom": 0.55, "dimensions_of_bonding": 3, "is_polar": false, "nearest_neighbours_Å": {"Zr–Zr": 3.11, "Zr–In": 3.16, "Zr–Sn": 3.16}, "neighbours": {"Zr1": "8 Zr (2 at 3.11, 4 at 3.18 and 2 at 3.20 Å), 2 In at 3.16 Å and 2 Sn at 3.16 Å [anticuboctahedron]", "Zr2": "8 Zr (2 at 3.13 and 6 at 3.18 Å), 2 Sn at 3.16 Å and 2 In at 3.16 Å [anticuboctahedron]", "In": "12 Zr at 3.16 Å [anticuboctahedron]", "Sn": "12 Zr at 3.16 Å [anticuboctahedron]"}, "lowest_mixture_of_other_formulas": [{"formula": "Zr3In", "space_group": "Pm-3m", "share_of_atoms": 0.5, "formation_energy_eV_per_atom": -0.298, "structure_is_from": "the Materials Project"}, {"formula": "Zr5Sn3", "space_group": "P6_3/mcm", "share_of_atoms": 0.333, "formation_energy_eV_per_atom": -0.633, "structure_is_from": "the Materials Project"}, {"formula": "Zr", "share_of_atoms": 0.167}], "energy_above_that_mixture_meV_per_atom": 23}, "structure": {"cell": {"a": 6.312, "c": 5.188}, "sites": [["Zr", "3j", 0.4978, 0.5022, 0], ["Zr", "3k", 0.8347, 0.1653, 0.5], ["In", "1a", 0, 0, 0], ["Sn", "1d", "1/3", "2/3", 0.5]], "relaxed_in": "r²SCAN", "before_relaxation": {"source": "a calculated one from the Alexandria database", "space_group": "P-6m2", "cell": {"a": 6.305, "c": 5.214}, "sites": [["Zr", "3j", 0.4988, 0.5012, 0], ["Zr", "3k", 0.8337, 0.1663, 0.5], ["In", "1a", 0, 0, 0], ["Sn", "1d", "1/3", "2/3", 0.5]]}}, "notes_on_the_results": {"notes": ["The formation energy is relative to ω-Zr (lower in r²SCAN than its usual form), tetragonal In and grey Sn.", "The relaxed crystal is itself among the listed phases, one from Alexandria.", "No lower state came from starting with parallel spins."]}, "run_times": {"relaxation_and_ground_state": ["The learned potential PET-MAD, first guess at the structure, which DFT may not use (8 atoms): 13 s on 4 vCPUs (AMD EPYC).", "r²SCAN single point, 5 runs (8 atoms): from 10 s (252 k-points, light settings) to 22 s (252 k-points, spin-polarised, light settings) on 4 vCPUs (AMD EPYC), summing to 91 s.", "r²SCAN relaxation (8 atoms, 252 k-points, 4 steps): 21 s on 4 vCPUs (AMD EPYC).", "r²SCAN single point with band energies (8 atoms, 392 k-points, bands at 136 k-points): 12 s on 16 vCPUs (AMD EPYC).", "r²SCAN single point with density of states (8 atoms, 150 k-points, 1,200-point k-mesh for the density of states): 15 s on 4 vCPUs (AMD EPYC).", "r²SCAN+SOC single point with density of states (8 atoms, 150 k-points, 1,200-point k-mesh for the density of states): 28 s on 16 vCPUs (AMD EPYC).", "Together these used 20 vCPU-minutes."]}}